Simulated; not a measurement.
{"material": "La(111) on HfO₂(110) (polar orthorhombic hafnia structure)", "family": "metal films on ceramics with which they would react", "design": {"metal": "La(111)", "substrate": "o-HfO2(110)"}, "interface": "La(111) on HfO₂(110) (polar orthorhombic hafnia structure)", "metal_structure": "fcc", "model": "A clean film on a clean face, at 0 K. It is strained to a common cell with at least six of its atoms to a layer, and never to a smaller one or a multiple of that, even where the two lattices match, so it usually meets the face at many different sites. The work of adhesion is the work to part them, or twice the metal's surface energy if that is less. The contact angle follows from it by the Young–Dupré equation.", "method": "r²SCAN+rVV10 with PAW at 450 eV, in the DFT code. The learned potential PET-MAD searched for the face's reconstruction and the film's placing, and DFT relaxed the lowest that it found, with the ceramic's lower half held and the film's outer layers rigid. There is no dipole correction. Each material's crystal and surface energy, and an insulator's band edges, were calculated once beforehand, and aren't among this design's timed runs.", "check_against_measurements": {"summary": "This method failed its check. On 45 pairs that would react, changes in the work of adhesion were 1.3 J/m² from those of liquid drops, mostly read at second hand, where 0.45 was allowed and predicting none gives 0.94. Under half of the large changes had the right sign. The drops' works were divided by 0.78, for temperature. A real drop lies on the products of its reaction, while this film lies on the unreacted crystal. The angle was not scored, and the height and any barrier are unchecked.", "properties": {}}, "caution": "Some of these results are doubtful; see the notes after them.", "work_of_adhesion_J_per_m2": 1.7, "work_to_part_J_per_m2": 1.91, "work_to_part_before_sides_relax_J_per_m2": 2.48, "work_to_part_by_PET_MAD_J_per_m2": 1.7, "given_back_as_sides_relax_J_per_m2": {"film": 0.27, "ceramic": 0.31}, "contact_angle_degrees": 0, "metal_surface_energy_J_per_m2": 0.85, "ceramic_surface_energy_mean_of_both_faces_J_per_m2": 2.02, "first_layer_above_highest_ceramic_atom_angstrom": 2.17, "first_layer_to_nearest_ceramic_atom": {"La–O": {"least_angstrom": 2.29, "mean_angstrom": 2.65, "film_atoms": 12, "film_atoms_near_the_least": 8, "near_means_within_angstrom": 0.35}, "La–Hf": {"least_angstrom": 3.37, "mean_angstrom": 3.52, "film_atoms": 12, "film_atoms_near_the_least": 12, "near_means_within_angstrom": 0.35}}, "in_the_top_angstrom_of_a_cell_of_the_bare_face": "4 O and 2 Hf", "area_angstrom2": 146.3, "film_principal_strains": [0.05, -0.0201], "angle_as_laid_between_film_shortest_in_plane_bond_and_face_shortest_repeat_degrees": 28.3, "k_mesh": [4, 2, 1], "electron_barrier_with_HSE06_edges_eV": 1.63, "ceramic_HSE06_gap_on_its_mesh_eV": 6.14, "barrier_range_over_the_middle_atoms_eV": 0.42, "barrier_definition": "The bulk's HSE06 conduction edge, lined up on the electrostatic potential at the slab's middle atoms, less the slab's r²SCAN+rVV10 Fermi level. The range is the span of those atoms' line-ups. That span is between single sites of a thin, relaxed slab, and isn't the mean's error. In 173 test designs the innermost atoms alone moved the mean by at most about 0.25 eV.", "bulk_HSE06_and_r2SCAN_edges_seconds_on_16_CPUs": 103, "crystals": ["HfO₂ is indexed in Pca21, with a = 5.230 Å, b = 5.018 Å, c = 5.045 Å, as DFT relaxed it. It started from the Materials Project's entry mp-685097, which PET-MAD relaxed first."], "structure_relaxed_by_PET_MAD": {"cell_angstrom": [[-7.248, 0.0, 0.0], [0.0, -20.179, 0.0], [0.0, 0.0, 31.713]], "elements": ["O", "O", "O", "O", "O", "O", "O", "O", "O", "O", "O", "O", "Hf", "Hf", "Hf", "Hf", "Hf", "Hf", "Hf", "Hf", "O", "O", "O", "O", "O", "O", "O", "O", "Hf", "Hf", "Hf", "Hf", "Hf", "Hf", "Hf", "Hf", "O", "O", "O", "O", "O", "O", "O", "O", "O", "O", "O", "O", "O", "O", "O", "O", "O", "O", "O", "O", "O", "O", "O", "O", "Hf", "Hf", "Hf", "Hf", "Hf", "Hf", "Hf", "Hf", "O", "O", "O", "O", "O", "O", "O", "O", "Hf", "Hf", "Hf", "Hf", "Hf", "Hf", "Hf", "Hf", "O", "O", "O", "O", "O", "O", "O", "O", "O", "O", "O", "O", "O", "O", "O", "O", "O", "O", "O", "O", "O", "O", "O", "O", "Hf", "Hf", "Hf", "Hf", "Hf", "Hf", "Hf", "Hf", "O", "O", "O", "O", "O", "O", "O", "O", "Hf", "Hf", "Hf", "Hf", "Hf", "Hf", "Hf", "Hf", "O", "O", "O", "O", "O", "O", "O", "O", "O", "O", "O", "O", "La", "La", "La", "La", "La", "La", "La", "La", "La", "La", "La", "La", "La", "La", "La", "La", "La", "La", "La", "La", "La", "La", "La", "La", "La", "La", "La", "La", "La", "La", "La", "La", "La", "La", "La", "La", "La", "La", "La", "La", "La", "La", "La", "La", "La", "La", "La", "La"], "positions_angstrom": [[-2.454, -13.933, 5.5], [-2.454, -8.888, 5.5], [-2.454, -3.844, 5.5], [-2.454, -18.978, 5.5], [-6.848, -11.74, 5.515], [-6.848, -6.695, 5.515], [-6.848, -1.65, 5.515], [-6.848, -16.784, 5.515], [-2.361, -11.321, 5.672], [-2.361, -6.276, 5.672], [-2.361, -1.231, 5.672], [-2.361, -16.366, 5.672], [-4.039, -15.128, 5.947], [-4.039, -10.083, 5.947], [-4.039, -5.038, 5.947], [-4.039, -20.173, 5.947], [-0.706, -15.208, 5.973], [-0.706, -10.163, 5.973], [-0.706, -5.118, 5.973], [-0.706, -0.073, 5.973], [-5.944, -14.308, 6.04], [-5.944, -9.263, 6.04], [-5.944, -4.218, 6.04], [-5.944, -19.352, 6.04], [-4.441, -11.901, 6.796], [-4.441, -6.856, 6.796], [-4.441, -1.812, 6.796], [-4.441, -16.946, 6.796], [-2.484, -12.626, 7.228], [-2.484, -7.581, 7.228], [-2.484, -2.536, 7.228], [-2.484, -17.67, 7.228], [-6.286, -12.592, 7.247], [-6.286, -7.548, 7.247], [-6.286, -2.503, 7.247], [-6.286, -17.637, 7.247], [-0.796, -13.868, 7.596], [-0.796, -8.823, 7.596], [-0.796, -3.778, 7.596], [-0.796, -18.912, 7.596], [-3.631, -14.417, 7.706], [-3.631, -9.372, 7.706], [-3.631, -4.327, 7.706], [-3.631, -19.462, 7.706], [-0.757, -11.325, 7.702], [-0.757, -6.28, 7.702], [-0.757, -1.235, 7.702], [-0.757, -16.37, 7.702], [-5.897, -13.879, 9.059], [-5.897, -8.834, 9.059], [-5.897, -3.79, 9.059], [-5.897, -18.924, 9.059], [-3.083, -11.918, 9.101], [-3.083, -6.873, 9.101], [-3.083, -1.828, 9.101], [-3.083, -16.962, 9.101], [-5.81, -11.348, 9.154], [-5.81, -6.303, 9.154], [-5.81, -1.258, 9.154], [-5.81, -16.393, 9.154], [-0.362, -15.119, 9.394], [-0.362, -10.074, 9.394], [-0.362, -5.029, 9.394], [-0.362, -20.164, 9.394], [-4.152, -15.156, 9.566], [-4.152, -10.111, 9.566], [-4.152, -5.066, 9.566], [-4.152, -0.022, 9.566], [-2.184, -14.442, 9.977], [-2.184, -9.397, 9.977], [-2.184, -4.352, 9.977], [-2.184, -19.486, 9.977], [-0.687, -11.887, 10.467], [-0.67, -6.832, 10.479], [-0.684, -1.8, 10.463], [-0.666, -16.922, 10.481], [-5.981, -12.599, 10.828], [-5.983, -7.594, 10.82], [-5.98, -2.508, 10.827], [-5.976, -17.684, 10.82], [-2.497, -12.616, 11.001], [-2.474, -7.597, 10.968], [-2.496, -2.524, 10.999], [-2.47, -17.684, 10.97], [-4.349, -13.894, 11.224], [-4.324, -8.844, 11.256], [-4.348, -3.805, 11.224], [-4.313, -18.93, 11.256], [-7.088, -14.356, 11.328], [-7.075, -9.333, 11.313], [-7.085, -4.268, 11.329], [-7.067, -19.427, 11.308], [-4.203, -11.372, 11.348], [-4.206, -6.341, 11.316], [-4.203, -1.282, 11.348], [-4.196, -16.426, 11.322], [-2.312, -13.88, 12.84], [-2.167, -8.828, 12.726], [-2.311, -3.798, 12.842], [-2.146, -18.918, 12.729], [-6.466, -11.815, 12.719], [-6.434, -6.76, 12.722], [-6.466, -1.74, 12.722], [-6.422, -16.854, 12.718], [-2.058, -11.348, 12.82], [-2.068, -6.312, 12.791], [-2.044, -1.26, 12.808], [-2.055, -16.402, 12.801], [-3.882, -15.198, 12.921], [-3.84, -10.084, 13.052], [-3.889, -5.112, 12.907], [-3.819, -20.172, 13.056], [-0.379, -15.177, 13.08], [-0.379, -10.086, 13.146], [-0.391, -5.082, 13.078], [-0.365, 0.003, 13.142], [-5.543, -14.412, 13.712], [-5.654, -9.354, 13.648], [-5.533, -4.323, 13.722], [-5.641, -19.453, 13.626], [-4.13, -11.819, 14.384], [-4.155, -6.624, 14.383], [-4.11, -1.734, 14.367], [-4.131, -16.713, 14.387], [-2.156, -12.585, 14.566], [-2.199, -7.597, 14.501], [-2.138, -2.498, 14.554], [-2.166, -17.694, 14.508], [-6.015, -12.613, 14.527], [-6.086, -7.577, 14.56], [-5.994, -2.523, 14.53], [-6.042, -17.677, 14.552], [-0.488, -13.835, 14.597], [-0.532, -8.772, 14.775], [-0.474, -3.744, 14.598], [-0.499, -18.871, 14.778], [-2.988, -14.142, 15.616], [-3.306, -9.259, 14.932], [-2.959, -4.022, 15.659], [-3.308, -19.338, 14.935], [-0.445, -11.374, 14.954], [-0.498, -6.313, 14.946], [-0.444, -1.286, 14.954], [-0.458, -16.414, 14.951], [-4.041, -12.642, 17.549], [-7.646, -11.189, 17.403], [-7.958, -14.793, 16.828], [-3.92, -19.228, 17.195], [-11.372, -15.794, 16.873], [-7.687, -17.803, 17.714], [-7.547, -21.237, 17.383], [-4.196, -25.858, 16.854], [-11.242, -22.702, 17.552], [-7.958, -24.864, 16.83], [-7.771, -7.706, 17.713], [-11.221, -9.234, 17.148], [-5.189, -10.191, 20.085], [-8.895, -10.271, 20.157], [-6.619, -13.868, 20.029], [-5.298, -16.791, 20.063], [-10.174, -13.577, 20.232], [-9.113, -16.894, 20.256], [-6.499, -20.38, 20.202], [-5.268, -23.727, 20.159], [-10.132, -20.409, 20.121], [-8.749, -23.985, 20.02], [-6.335, -27.021, 20.255], [-10.154, -26.898, 20.059], [-4.993, -8.423, 23.193], [-8.617, -8.423, 23.193], [-6.805, -11.786, 23.193], [-4.993, -15.149, 23.193], [-10.429, -11.786, 23.193], [-8.617, -15.149, 23.193], [-6.805, -18.512, 23.193], [-4.993, -21.876, 23.193], [-10.429, -18.512, 23.193], [-8.617, -21.876, 23.193], [-6.805, -25.239, 23.193], [-10.429, -25.239, 23.193], [-4.993, -12.907, 26.212], [-8.617, -12.907, 26.212], [-6.805, -16.27, 26.212], [-4.993, -19.634, 26.212], [-10.429, -16.27, 26.212], [-8.617, -19.634, 26.212], [-6.805, -22.997, 26.212], [-4.993, -26.36, 26.212], [-10.429, -22.997, 26.212], [-8.617, -26.36, 26.212], [-6.805, -9.544, 26.212], [-10.429, -9.544, 26.212]]}, "structure_relaxed_by_DFT": {"cell_angstrom": [[-7.248, 0.0, 0.0], [0.0, -20.179, 0.0], [0.0, 0.0, 31.713]], "elements": ["O", "O", "O", "O", "O", "O", "O", "O", "O", "O", "O", "O", "Hf", "Hf", "Hf", "Hf", "Hf", "Hf", "Hf", "Hf", "O", "O", "O", "O", "O", "O", "O", "O", "Hf", "Hf", "Hf", "Hf", "Hf", "Hf", "Hf", "Hf", "O", "O", "O", "O", "O", "O", "O", "O", "O", "O", "O", "O", "O", "O", "O", "O", "O", "O", "O", "O", "O", "O", "O", "O", "Hf", "Hf", "Hf", "Hf", "Hf", "Hf", "Hf", "Hf", "O", "O", "O", "O", "O", "O", "O", "O", "Hf", "Hf", "Hf", "Hf", "Hf", "Hf", "Hf", "Hf", "O", "O", "O", "O", "O", "O", "O", "O", "O", "O", "O", "O", "O", "O", "O", "O", "O", "O", "O", "O", "O", "O", "O", "O", "Hf", "Hf", "Hf", "Hf", "Hf", "Hf", "Hf", "Hf", "O", "O", "O", "O", "O", "O", "O", "O", "Hf", "Hf", "Hf", "Hf", "Hf", "Hf", "Hf", "Hf", "O", "O", "O", "O", "O", "O", "O", "O", "O", "O", "O", "O", "La", "La", "La", "La", "La", "La", "La", "La", "La", "La", "La", "La", "La", "La", "La", "La", "La", "La", "La", "La", "La", "La", "La", "La", "La", "La", "La", "La", "La", "La", "La", "La", "La", "La", "La", "La", "La", "La", "La", "La", "La", "La", "La", "La", "La", "La", "La", "La"], "positions_angstrom": [[-2.454, -13.933, 5.5], [-2.454, -8.888, 5.5], [-2.454, -3.844, 5.5], [-2.454, -18.978, 5.5], [-6.848, -11.74, 5.515], [-6.848, -6.695, 5.515], [-6.848, -1.65, 5.515], [-6.848, -16.784, 5.515], [-2.361, -11.321, 5.672], [-2.361, -6.276, 5.672], [-2.361, -1.231, 5.672], [-2.361, -16.366, 5.672], [-4.039, -15.128, 5.947], [-4.039, -10.083, 5.947], [-4.039, -5.038, 5.947], [-4.039, -20.173, 5.947], [-0.706, -15.208, 5.973], [-0.706, -10.163, 5.973], [-0.706, -5.118, 5.973], [-0.706, -0.073, 5.973], [-5.944, -14.308, 6.04], [-5.944, -9.263, 6.04], [-5.944, -4.218, 6.04], [-5.944, -19.352, 6.04], [-4.441, -11.901, 6.796], [-4.441, -6.856, 6.796], [-4.441, -1.812, 6.796], [-4.441, -16.946, 6.796], [-2.484, -12.626, 7.228], [-2.484, -7.581, 7.228], [-2.484, -2.536, 7.228], [-2.484, -17.67, 7.228], [-6.286, -12.592, 7.247], [-6.286, -7.548, 7.247], [-6.286, -2.503, 7.247], [-6.286, -17.637, 7.247], [-0.796, -13.868, 7.596], [-0.796, -8.823, 7.596], [-0.796, -3.778, 7.596], [-0.796, -18.912, 7.596], [-3.631, -14.417, 7.706], [-3.631, -9.372, 7.706], [-3.631, -4.327, 7.706], [-3.631, -19.462, 7.706], [-0.757, -11.325, 7.702], [-0.757, -6.28, 7.702], [-0.757, -1.235, 7.702], [-0.757, -16.37, 7.702], [-5.897, -13.879, 9.059], [-5.897, -8.834, 9.059], [-5.897, -3.79, 9.059], [-5.897, -18.924, 9.059], [-3.083, -11.918, 9.101], [-3.083, -6.873, 9.101], [-3.083, -1.828, 9.101], [-3.083, -16.962, 9.101], [-5.81, -11.348, 9.154], [-5.81, -6.303, 9.154], [-5.81, -1.258, 9.154], [-5.81, -16.393, 9.154], [-0.362, -15.119, 9.394], [-0.362, -10.074, 9.394], [-0.362, -5.029, 9.394], [-0.362, -20.164, 9.394], [-4.152, -15.156, 9.566], [-4.152, -10.111, 9.566], [-4.152, -5.066, 9.566], [-4.152, -0.022, 9.566], [-2.184, -14.442, 9.977], [-2.184, -9.397, 9.977], [-2.184, -4.352, 9.977], [-2.184, -19.486, 9.977], [-0.683, -11.92, 10.404], [-0.681, -6.86, 10.424], [-0.681, -1.833, 10.404], [-0.675, -16.954, 10.418], [-5.982, -12.61, 10.847], [-5.981, -7.581, 10.844], [-5.976, -2.521, 10.842], [-5.976, -17.672, 10.84], [-2.492, -12.615, 11.007], [-2.493, -7.571, 11.0], [-2.488, -2.525, 11.009], [-2.486, -17.659, 10.997], [-4.332, -13.882, 11.234], [-4.322, -8.835, 11.236], [-4.33, -3.794, 11.24], [-4.314, -18.922, 11.231], [-7.036, -14.416, 11.284], [-7.046, -9.381, 11.292], [-7.034, -4.328, 11.283], [-7.034, -19.477, 11.284], [-4.211, -11.365, 11.309], [-4.202, -6.315, 11.332], [-4.201, -1.275, 11.309], [-4.197, -16.407, 11.328], [-2.174, -13.881, 12.694], [-2.147, -8.836, 12.688], [-2.173, -3.797, 12.699], [-2.123, -18.927, 12.674], [-6.507, -11.879, 12.697], [-6.477, -6.823, 12.686], [-6.495, -1.807, 12.691], [-6.467, -16.913, 12.683], [-2.046, -11.362, 12.771], [-2.066, -6.327, 12.783], [-2.024, -1.272, 12.776], [-2.046, -16.408, 12.773], [-3.822, -15.144, 13.037], [-3.839, -10.114, 13.021], [-3.815, -5.046, 13.045], [-3.814, -20.193, 13.018], [-0.363, -15.174, 13.087], [-0.38, -10.136, 13.146], [-0.379, -5.084, 13.078], [-0.355, -0.045, 13.14], [-5.62, -14.487, 13.687], [-5.654, -9.433, 13.633], [-5.62, -4.412, 13.694], [-5.637, -19.52, 13.604], [-4.153, -11.918, 14.145], [-4.16, -6.776, 14.308], [-4.133, -1.81, 14.148], [-4.142, -16.87, 14.29], [-2.232, -12.641, 14.502], [-2.186, -7.637, 14.473], [-2.183, -2.522, 14.516], [-2.144, -17.714, 14.459], [-6.03, -12.66, 14.551], [-6.098, -7.648, 14.526], [-5.987, -2.576, 14.535], [-6.051, -17.743, 14.516], [-0.528, -13.861, 14.65], [-0.535, -8.83, 14.786], [-0.516, -3.767, 14.64], [-0.509, -18.918, 14.76], [-3.151, -14.47, 14.985], [-3.237, -9.391, 14.871], [-3.176, -4.312, 15.028], [-3.234, -19.448, 14.853], [-0.479, -11.417, 14.903], [-0.51, -6.352, 14.871], [-0.414, -1.322, 14.91], [-0.46, -16.441, 14.886], [-4.246, -12.792, 17.755], [-7.729, -11.247, 17.292], [-8.175, -14.916, 16.802], [-3.75, -19.554, 17.078], [-11.481, -15.827, 16.702], [-7.466, -18.052, 17.63], [-7.624, -21.369, 17.33], [-4.353, -25.888, 16.668], [-11.111, -22.849, 17.662], [-8.034, -25.03, 16.802], [-7.521, -7.913, 17.668], [-11.242, -9.56, 17.03], [-5.086, -10.228, 20.309], [-8.746, -10.26, 20.335], [-6.634, -13.808, 20.161], [-4.958, -16.928, 20.274], [-10.257, -13.64, 20.414], [-8.837, -17.052, 20.374], [-6.612, -20.406, 20.349], [-5.254, -23.733, 20.371], [-10.414, -20.387, 20.364], [-8.872, -23.852, 20.198], [-6.53, -27.035, 20.363], [-10.372, -27.084, 20.078], [-5.005, -8.251, 23.298], [-8.629, -8.251, 23.298], [-6.817, -11.614, 23.298], [-5.005, -14.978, 23.298], [-10.441, -11.614, 23.298], [-8.629, -14.978, 23.298], [-6.817, -18.341, 23.298], [-5.005, -21.704, 23.298], [-10.441, -18.341, 23.298], [-8.629, -21.704, 23.298], [-6.817, -25.067, 23.298], [-10.441, -25.067, 23.298], [-5.005, -12.736, 26.318], [-8.629, -12.736, 26.318], [-6.817, -16.099, 26.318], [-5.005, -19.462, 26.318], [-10.441, -16.099, 26.318], [-8.629, -19.462, 26.318], [-6.817, -22.825, 26.318], [-5.005, -26.188, 26.318], [-10.441, -22.825, 26.318], [-8.629, -26.188, 26.318], [-6.817, -9.372, 26.318], [-10.441, -9.372, 26.318]]}, "work_of_adhesion_is_capped": "The calculated work to part is larger than the metal's own work of cohesion, so the work of adhesion is the latter. The work to part is the interface's, and a margin of under about 0.1 J/m² doesn't settle which would break first.", "notes_on_the_results": {"warnings": ["The first layer's atoms have moved sideways against one another by 1.1 Å in rms, so that layer has turned or rearranged under the rest of the film, and the results are for that structure. In PET-MAD this placing takes 1.70 J/m² to part, against a median of 1.64 for all 16.", "Relaxed from where they part, the two sides would give 1.96 J/m². The work to part is less, since a side lies lower when it's relaxed as it was first made.", "By PET-MAD's energies of known phases, these two would react, by 0.20 eV an atom. This is their contact before any new phase has grown."]}, "run_times": ["search of a film's placings with PET-MAD (192 atoms): 245 s on 16 vCPUs (AMD EPYC).", "r²SCAN+rVV10 relaxation of a slab, 6 runs (48 to 192 atoms): 183 to 5,049 s each on 16 vCPUs (AMD EPYC, Intel Xeon).", "r²SCAN+rVV10 levels of a slab (192 atoms): 672 s on 16 vCPUs (Intel Xeon)."]}